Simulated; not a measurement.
{"formula": "YTi5", "space_group": "P-62m", "property": "a calculation that gave no result", "of": {"calculation": "magnetocrystalline anisotropy", "settings": {"functional": "r2SCAN", "self-consistent": false}}, "method": {"name": "magnetocrystalline anisotropy, for the crystal as relaxed in r²SCAN", "program": "dft"}, "notes": ["The remaining notes are on the crystal's structure and ground state.", "r²SCAN can give a metal moments that are too large, or that the real one lacks, and can choose the wrong order."], "caution": "The crystal's structure or ground state is in some doubt; see the notes after the results.", "structure": {"cell": {"a": 5.361, "c": 4.746}, "sites": [["Y", "1a", 0, 0, 0], ["Ti", "2c", "1/3", "2/3", 0], ["Ti", "3g", 0.3778, 0, 0.5]], "relaxed_in": "r²SCAN", "starting_structure": "a calculated one from the Open Quantum Materials Database"}, "ground_state": {"method": "r²SCAN", "program": "dft", "energy_above_hull_meV_per_atom": 146, "magnetic_order": "antiferromagnetic"}, "notes_on_the_results": {"notes": ["The anisotropy is not settled, since the spins' response to spin–orbit coupling comes out unstable. An unstable response may be the method's fault, or the calculated collinear order may be no minimum.", "The remaining notes are on the crystal's structure and ground state.", "In its magnetic order, a distortion strains the crystal by up to 0.3% and shifts atoms by up to 0.02 Å, which is averaged out in the structure that is given."]}, "run_times": {"this_calculation": ["r²SCAN single point with force-theorem magnetic anisotropy, stopped by an error, 3 runs (6 atoms, 392 k-points, spin-polarised): 52 s to 2.2 min each on 16 vCPUs (AMD EPYC), summing to 4.6 min."]}}